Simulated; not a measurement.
{"formula": "AgCd3Hf3F20", "space_group": "P6_3/m", "property": "electric field gradients and quadrupole couplings", "method": {"name": "r²SCAN", "program": "dft", "known_error": "In our tests on 74 crystals, none a known magnet or with a U, 83 quadrupole couplings lay typically 10% from the measured ones, but small ones can be far off, and in four salts with nearly degenerate d orbitals Fe's Mössbauer splittings were mostly 1.6 to 3 times too large."}, "notes": ["The gradients are for atoms at rest. Vzz is the tensor's principal value of largest size. A coupling is the size of eQVzz/h, for the isotope's tabulated quadrupole moment Q (Stone, IAEA, INDC(NDS)-0833, 2021). A site's number counts its element's sites in the structure's order.", "Spin–orbit coupling is left out, which can move the gradients at and beside Hf. In our tests it moved some heavy elements' by next to nothing, and Bi's in Bi₂Se₃ by over half.", "The gradients are those of the magnetic state, whose order, uneven filling of the orbitals or slight distortion can give a site a gradient or an asymmetry that the structure's symmetry forbids. Where it makes a site's atoms differ, the largest is given. An NQR line leaves out the hyperfine field of that order, which would split it.", "The remaining notes are on the crystal's structure and ground state.", "r²SCAN can choose the wrong magnetic order, or give one to a crystal that really has none."], "caution": "Some of these results are doubtful; see the notes after them.", "values": {"sites": {"Ag": {"Vzz_1e21_V_per_m2": 24.8, "asymmetry": 0.0}, "Cd": {"Vzz_1e21_V_per_m2": 5.76, "asymmetry": 0.77}, "Hf": {"Vzz_1e21_V_per_m2": 8.29, "asymmetry": 0.42, "Vzz_axis": "at right angles to c (towards a neighbouring F)", "isotope": "177Hf", "quadrupole_coupling_size_MHz": 675, "highest_NQR_line_MHz": 142}, "F1": {"Vzz_1e21_V_per_m2": 25.5, "asymmetry": 0.0}, "F2": {"Vzz_1e21_V_per_m2": -6.37, "asymmetry": 0.0}, "F3": {"Vzz_1e21_V_per_m2": -4.71, "asymmetry": 1.0}, "F4": {"Vzz_1e21_V_per_m2": 5.84, "asymmetry": 0.21}, "F5": {"Vzz_1e21_V_per_m2": 7.26, "asymmetry": 0.04}, "F6": {"Vzz_1e21_V_per_m2": 10.0, "asymmetry": 0.56}, "F7": {"Vzz_1e21_V_per_m2": 7.14, "asymmetry": 0.03}}}, "structure": {"cell": {"a": 10.542, "c": 8.369}, "sites": [["Ag", "2a", 0, 0, 0.25], ["Cd", "6h", 0.1636, 0.4335, 0.25], ["Hf", "6h", 0.4154, 0.2778, 0.25], ["F", "2b", 0, 0, 0], ["F", "2c", "1/3", "2/3", 0.25], ["F", "6h", 0.0346, 0.7997, 0.25], ["F", "6h", 0.0592, 0.5859, 0.25], ["F", "6h", 0.2806, 0.0559, 0.25], ["F", "6h", 0.5504, 0.1843, 0.25], ["F", "12i", 0.1445, 0.4248, 0.5126]], "relaxed_in": "r²SCAN", "starting_structure": "a measured one from the Crystallography Open Database"}, "ground_state": {"method": "r²SCAN", "program": "dft", "energy_above_hull_meV_per_atom": 4, "magnetic_order": "antiferromagnetic"}, "notes_on_the_results": {"notes": ["Where the asymmetry is near 1, Vzz's sign and axis say little.", "The remaining notes are on the crystal's structure and ground state.", "Without a U, the gap in r²SCAN of a compound with moments on an open d shell can be several times too narrow."]}, "run_times": {"this_property": ["r²SCAN single point with electric field gradients (54 atoms, 80 k-points, spin-polarised): 2.4 min on 16 vCPUs (AMD EPYC)."]}}